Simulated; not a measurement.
{"series": "Wet etching by HBr, with 3 further water molecules: InCl₂(H₂O) bound to an element of group V", "what_changes": "the group that leaves", "about": "These values are gathered from the members' own records, and the series may have further members that aren't given here. A pair of members is compared in the methods that have both. The methods disagree on it if two put it in opposite orders, each by more than any stated margin, and it's otherwise too close to tell if one is within that margin. Signs are counted likewise. A percentage is null where the mean size is within the margin. Agreement between methods doesn't show that they're right.", "quantities": [{"quantity": "the free-energy barrier at 25 °C, in kJ/mol, as the largest rise from the separate reactants, their complex or an intermediate", "methods_and_checks": ["Each cluster is a free molecule, whose name gives the bond that breaks after a dash, or as atoms 1 and 2 of its SMILES, and one step's rate isn't a film's etch rate. The functionals' values are def2-TZVPD single points by PySCF 2.15.1, in SMD water unless another continuum is named, on B3LYP-D4's structures, which a learned potential proposed, and with B3LYP-D4's vibrations. Any CCSD(T) is Psi4 1.11's DLPNO, with MP2's correction to the basis limit and ωB97M-V's solvation. The separate reactants are the cluster alone, and the etchant with its waters, each at 1 mol/L but for water, which is pure. Every method's barrier is along the path whose top is the lowest found by ωB97M-V, though it may start from a minimum beside that path, and every method's highest free energy is on that same path, which needn't be the lowest by the other methods. These calculations missed their check against measurements. ωB97M-V's barriers are 13 kJ/mol (17%) off on average for molecules in water, and order 49 of 53 clearly different pairs rightly, but its differences are about as far off as the measured ones are large. Against films' etch rates it's 27 kJ/mol (30%) off for Si, Ge and their compounds, and 44 (54%) too low for metals' oxides. It orders only 24 of 35 clear pairs of films rightly, and wrongly makes nitride faster than silica in dilute HF, and Ge slower than Si in H₂O₂.", "A metal starts with at most four neighbours here, fewer than it has in many solids, and so may react far more easily than its film. Its levels include its uptake of water, which is taken to be fast, so they aren't like for like with a nonmetal's. It can take up only the case's own few waters, which it shares with any second metal, so it may still have too few.", "The etchant's parts start together, and the cost of bringing them together from a dilute bath is left out."], "members": [{"member": "InCl₂(H₂O)–NH₂", "note": "Binding first. Its zero leaves out the coming together of Br⁻ and H₃O⁺ from a dilute bath, whose free energy is +25 kJ/mol by ωB97M-V at 1 mol/L, from three waters round each. The cluster's form has NH₃(In) and OH(In) in place of the named form's NH₂(In) and OH₂(In), since none was found that is clearly lower by ωB97M-V. Its record lists a doubt.", "ωB97M-V": 51.4, "PBE0-D3(BJ)": 49.9, "r²SCAN-D4": 51.0, "LC-ωPBE-D3(BJ)": 52.3, "ωB97M-V in C-PCM": 53.0}, {"member": "InCl₂(H₂O)–PH₂", "note": "Binding first. Its zero leaves out the coming together of Br⁻ and H₃O⁺ from a dilute bath, whose free energy is +25 kJ/mol by ωB97M-V at 1 mol/L, from three waters round each. Its record lists a doubt.", "ωB97M-V": 46.7, "PBE0-D3(BJ)": 41.0, "r²SCAN-D4": 36.9, "LC-ωPBE-D3(BJ)": 36.6, "ωB97M-V in C-PCM": 42.7}, {"member": "InCl₂(H₂O)–AsH₂", "note": "Binding first. Its zero leaves out the coming together of Br⁻ and H₃O⁺ from a dilute bath, whose free energy is +25 kJ/mol by ωB97M-V at 1 mol/L, from three waters round each.", "ωB97M-V": 50.8, "PBE0-D3(BJ)": 46.2, "r²SCAN-D4": 45.7, "LC-ωPBE-D3(BJ)": 36.8, "ωB97M-V in C-PCM": 56.0}, {"member": "InCl₂(H₂O)–SbH₂", "note": "Binding first. Its zero leaves out the coming together of Br⁻ and H₃O⁺ from a dilute bath, whose free energy is +25 kJ/mol by ωB97M-V at 1 mol/L, from three waters round each.", "ωB97M-V": 81.3, "PBE0-D3(BJ)": 81.5, "r²SCAN-D4": 81.2, "LC-ωPBE-D3(BJ)": 65.9, "ωB97M-V in C-PCM": 87.7}], "agreement": {"margin": 4.0, "all methods": {"on_each_member's_sign": {"agree": 4, "disagree": 0}, "on_each_pair's_order": {"agree": 4, "disagree": 0, "too_close_to_tell": 2}}, "PBE0-D3(BJ) against ωB97M-V": {"on_each_member's_sign": {"agree": 4, "disagree": 0}, "on_each_pair's_order": {"agree": 5, "disagree": 0, "too_close_to_tell": 1}, "mean_difference": -2.9, "mean_absolute_difference_as_percent_of_the_mean_size": 5.2, "mean_absolute_difference_in_changes_between_members_as_percent_of_their_mean_size": 19.9}, "r²SCAN-D4 against ωB97M-V": {"on_each_member's_sign": {"agree": 4, "disagree": 0}, "on_each_pair's_order": {"agree": 5, "disagree": 0, "too_close_to_tell": 1}, "mean_difference": -3.85, "mean_absolute_difference_as_percent_of_the_mean_size": 6.7, "mean_absolute_difference_in_changes_between_members_as_percent_of_their_mean_size": 32.4}, "LC-ωPBE-D3(BJ) against ωB97M-V": {"on_each_member's_sign": {"agree": 4, "disagree": 0}, "on_each_pair's_order": {"agree": 4, "disagree": 0, "too_close_to_tell": 2}, "mean_difference": -9.65, "mean_absolute_difference_as_percent_of_the_mean_size": 17.5, "mean_absolute_difference_in_changes_between_members_as_percent_of_their_mean_size": 50.6}, "ωB97M-V in C-PCM against ωB97M-V": {"on_each_member's_sign": {"agree": 4, "disagree": 0}, "on_each_pair's_order": {"agree": 5, "disagree": 0, "too_close_to_tell": 1}, "mean_difference": 2.3, "mean_absolute_difference_as_percent_of_the_mean_size": 7.5, "mean_absolute_difference_in_changes_between_members_as_percent_of_their_mean_size": 33.3}}}, {"quantity": "the path's highest free energy above the separate reactants at 25 °C, in kJ/mol", "methods_and_checks": ["Each cluster is a free molecule, whose name gives the bond that breaks after a dash, or as atoms 1 and 2 of its SMILES, and one step's rate isn't a film's etch rate. The functionals' values are def2-TZVPD single points by PySCF 2.15.1, in SMD water unless another continuum is named, on B3LYP-D4's structures, which a learned potential proposed, and with B3LYP-D4's vibrations. Any CCSD(T) is Psi4 1.11's DLPNO, with MP2's correction to the basis limit and ωB97M-V's solvation. The separate reactants are the cluster alone, and the etchant with its waters, each at 1 mol/L but for water, which is pure. Every method's barrier is along the path whose top is the lowest found by ωB97M-V, though it may start from a minimum beside that path, and every method's highest free energy is on that same path, which needn't be the lowest by the other methods. These calculations missed their check against measurements. ωB97M-V's barriers are 13 kJ/mol (17%) off on average for molecules in water, and order 49 of 53 clearly different pairs rightly, but its differences are about as far off as the measured ones are large. Against films' etch rates it's 27 kJ/mol (30%) off for Si, Ge and their compounds, and 44 (54%) too low for metals' oxides. It orders only 24 of 35 clear pairs of films rightly, and wrongly makes nitride faster than silica in dilute HF, and Ge slower than Si in H₂O₂.", "A metal starts with at most four neighbours here, fewer than it has in many solids, and so may react far more easily than its film. Its levels include its uptake of water, which is taken to be fast, so they aren't like for like with a nonmetal's. It can take up only the case's own few waters, which it shares with any second metal, so it may still have too few.", "The etchant's parts start together, and the cost of bringing them together from a dilute bath is left out."], "members": [{"member": "InCl₂(H₂O)–NH₂", "ωB97M-V": -15.5, "PBE0-D3(BJ)": -3.6, "r²SCAN-D4": -9.8, "LC-ωPBE-D3(BJ)": -5.7, "ωB97M-V in C-PCM": -31.1}, {"member": "InCl₂(H₂O)–PH₂", "ωB97M-V": 35.9, "PBE0-D3(BJ)": 24.1, "r²SCAN-D4": 24.5, "LC-ωPBE-D3(BJ)": 26.5, "ωB97M-V in C-PCM": 27.9}, {"member": "InCl₂(H₂O)–AsH₂", "ωB97M-V": 37.9, "PBE0-D3(BJ)": 25.9, "r²SCAN-D4": 30.8, "LC-ωPBE-D3(BJ)": 28.3, "ωB97M-V in C-PCM": 46.7}, {"member": "InCl₂(H₂O)–SbH₂", "ωB97M-V": 70.2, "PBE0-D3(BJ)": 61.1, "r²SCAN-D4": 67.8, "LC-ωPBE-D3(BJ)": 50.6, "ωB97M-V in C-PCM": 82.3}], "agreement": {"margin": 4.0, "all methods": {"on_each_member's_sign": {"agree": 3, "disagree": 0, "too_close_to_tell": 1}, "on_each_pair's_order": {"agree": 5, "disagree": 0, "too_close_to_tell": 1}}, "PBE0-D3(BJ) against ωB97M-V": {"on_each_member's_sign": {"agree": 3, "disagree": 0, "too_close_to_tell": 1}, "on_each_pair's_order": {"agree": 5, "disagree": 0, "too_close_to_tell": 1}, "mean_difference": -5.25, "mean_absolute_difference_as_percent_of_the_mean_size": 28.1, "mean_absolute_difference_in_changes_between_members_as_percent_of_their_mean_size": 28.7}, "r²SCAN-D4 against ωB97M-V": {"on_each_member's_sign": {"agree": 4, "disagree": 0}, "on_each_pair's_order": {"agree": 5, "disagree": 0, "too_close_to_tell": 1}, "mean_difference": -3.8, "mean_absolute_difference_as_percent_of_the_mean_size": 16.7, "mean_absolute_difference_in_changes_between_members_as_percent_of_their_mean_size": 21.6}, "LC-ωPBE-D3(BJ) against ωB97M-V": {"on_each_member's_sign": {"agree": 4, "disagree": 0}, "on_each_pair's_order": {"agree": 5, "disagree": 0, "too_close_to_tell": 1}, "mean_difference": -7.2, "mean_absolute_difference_as_percent_of_the_mean_size": 30.3, "mean_absolute_difference_in_changes_between_members_as_percent_of_their_mean_size": 34.1}, "ωB97M-V in C-PCM against ωB97M-V": {"on_each_member's_sign": {"agree": 4, "disagree": 0}, "on_each_pair's_order": {"agree": 5, "disagree": 0, "too_close_to_tell": 1}, "mean_difference": -0.675, "mean_absolute_difference_as_percent_of_the_mean_size": 27.9, "mean_absolute_difference_in_changes_between_members_as_percent_of_their_mean_size": 38.6}}}, {"quantity": "the free energy of the whole reaction with the neutral reagent, between separate molecules with no explicit water at 25 °C, in kJ/mol", "methods_and_checks": ["Each cluster is a free molecule, whose name gives the bond that breaks after a dash, or as atoms 1 and 2 of its SMILES, and one step's rate isn't a film's etch rate. The functionals' values are def2-TZVPD single points by PySCF 2.15.1, in SMD water unless another continuum is named, on B3LYP-D4's structures, which a learned potential proposed, and with B3LYP-D4's vibrations. Any CCSD(T) is Psi4 1.11's DLPNO, with MP2's correction to the basis limit and ωB97M-V's solvation. The separate reactants are the cluster alone, and the etchant with its waters, each at 1 mol/L but for water, which is pure.", "Against eight measured equilibria, ωB97M-V's net reactions are 28 kJ/mol (109%) too favourable for the four in which HF replaces a borate's OH, and 6 (47%) off on average for the rest."], "members": [{"member": "InCl₂(H₂O)–NH₂", "note": "The form of [NH2][In](<-[OH2])([Cl])[Cl] that is used has NH₃(In) and OH(In) in place of the named form's NH₂(In) and OH₂(In), since none was found that is clearly lower by ωB97M-V.", "ωB97M-V": -51.7, "PBE0-D3(BJ)": -53.5, "r²SCAN-D4": -49.9, "LC-ωPBE-D3(BJ)": -44.8, "CCSD(T)": -51.7, "ωB97M-V in C-PCM": -46.3}, {"member": "InCl₂(H₂O)–PH₂", "ωB97M-V": -63.6, "PBE0-D3(BJ)": -57.8, "r²SCAN-D4": -60.8, "LC-ωPBE-D3(BJ)": -64.9, "CCSD(T)": -65.2, "ωB97M-V in C-PCM": -60.0}, {"member": "InCl₂(H₂O)–AsH₂", "ωB97M-V": -44.5, "PBE0-D3(BJ)": -38.6, "r²SCAN-D4": -42.3, "LC-ωPBE-D3(BJ)": -48.9, "CCSD(T)": -45.9, "ωB97M-V in C-PCM": -43.4}, {"member": "InCl₂(H₂O)–SbH₂", "ωB97M-V": -29.2, "PBE0-D3(BJ)": -21.3, "r²SCAN-D4": -25.9, "LC-ωPBE-D3(BJ)": -33.9, "CCSD(T)": -30.1, "ωB97M-V in C-PCM": -28.1}], "agreement": {"margin": 4.0, "all methods": {"on_each_member's_sign": {"agree": 4, "disagree": 0}, "on_each_pair's_order": {"agree": 5, "disagree": 1}}, "PBE0-D3(BJ) against ωB97M-V": {"on_each_member's_sign": {"agree": 4, "disagree": 0}, "on_each_pair's_order": {"agree": 6, "disagree": 0}, "mean_difference": 4.45, "mean_absolute_difference_as_percent_of_the_mean_size": 11.3, "mean_absolute_difference_in_changes_between_members_as_percent_of_their_mean_size": 26.4}, "r²SCAN-D4 against ωB97M-V": {"on_each_member's_sign": {"agree": 4, "disagree": 0}, "on_each_pair's_order": {"agree": 6, "disagree": 0}, "mean_difference": 2.53, "mean_absolute_difference_as_percent_of_the_mean_size": 5.3, "mean_absolute_difference_in_changes_between_members_as_percent_of_their_mean_size": 4.6}, "LC-ωPBE-D3(BJ) against ωB97M-V": {"on_each_member's_sign": {"agree": 4, "disagree": 0}, "on_each_pair's_order": {"agree": 5, "disagree": 1}, "mean_difference": -0.875, "mean_absolute_difference_as_percent_of_the_mean_size": 9.2, "mean_absolute_difference_in_changes_between_members_as_percent_of_their_mean_size": 34.3}, "CCSD(T) against ωB97M-V": {"on_each_member's_sign": {"agree": 4, "disagree": 0}, "on_each_pair's_order": {"agree": 6, "disagree": 0}, "mean_difference": -0.975, "mean_absolute_difference_as_percent_of_the_mean_size": 2.1, "mean_absolute_difference_in_changes_between_members_as_percent_of_their_mean_size": 4.8}, "ωB97M-V in C-PCM against ωB97M-V": {"on_each_member's_sign": {"agree": 4, "disagree": 0}, "on_each_pair's_order": {"agree": 5, "disagree": 0, "too_close_to_tell": 1}, "mean_difference": 2.8, "mean_absolute_difference_as_percent_of_the_mean_size": 5.9, "mean_absolute_difference_in_changes_between_members_as_percent_of_their_mean_size": 13.9}}}]}